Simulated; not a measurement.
{"formula": "Sc3Ag2Zn9", "space_group": "Immm", "property": "relaxed structure and formation energy", "method": {"name": "r²SCAN", "program": "dft", "known_error": "On alloys and other crystals with few anions or none in our tests, it missed measured formation enthalpies by 0.05 eV per atom and volumes by 1.5% on average. Its competing phases and elements may have used any of our builds. Put on one zero, their energies agreed within 0.13 meV per atom in nine of ten, but about one magnetic run in fifty ended in another state."}, "notes": ["The hull is built from a list of measured and predicted phases of these elements, in the same method. Most of those were relaxed by a learned potential and then loosely by DFT, which in a few left the potential's cell as it was.", "In our tests the cohesive energies of 22 transition metals missed by 0.4 eV per atom on average, and a compound carries its elements' errors in proportion.", "The states at the Fermi level are averaged over about 0.1 eV.", "A label such as Sc1 counts that element's sites, in the structure's order.", "The formation energy is relative to hcp Sc (ferromagnetic in r²SCAN, unlike the real metal; the moments lower that metal by about 40 meV per Sc atom), fcc Ag and hcp Zn.", "Our list of phases has no other structure of this formula, so none was compared."], "caution": "Some of these results are doubtful; see the notes after them.", "structure": {"cell": {"a": 4.287, "b": 8.491, "c": 12.731}, "sites": [["Sc", "2a", 0, 0, 0], ["Sc", "4i", 0, 0, 0.2904], ["Ag", "4h", 0, 0.1835, 0.5], ["Zn", "2d", 0.5, 0, 0.5], ["Zn", "8l", 0, 0.2821, 0.1371], ["Zn", "8l", 0, 0.3592, 0.3337]], "relaxed_in": "r²SCAN", "before_relaxation": {"source": "a calculated one from the Alexandria database", "space_group": "Immm", "cell": {"a": 4.274, "b": 9.695, "c": 11.596}, "sites": [["Sc", "2a", 0, 0, 0], ["Sc", "4i", 0, 0, 0.285], ["Ag", "4h", 0, 0.1627, 0.5], ["Zn", "2d", 0.5, 0, 0.5], ["Zn", "8l", 0, 0.2721, 0.1479], ["Zn", "8l", 0, 0.3742, 0.3567]]}}, "values": {"formation_energy_eV_per_atom": -0.274, "energy_above_hull_meV_per_atom": 34, "cohesive_energy_eV_per_atom": 2.49, "band_gap_eV": 0.0, "states_at_fermi_level_per_eV_per_atom": 0.48, "unenhanced_sommerfeld_coefficient_mJ_per_K2_per_mol_of_atoms": 1.13, "density_g_per_cm3": 6.73, "volume_Å3_per_atom": 16.55, "magnetic_order": "none", "dimensions_of_bonding": 3, "is_polar": false, "nearest_neighbours_Å": {"Zn–Zn": 2.39, "Ag–Zn": 2.59, "Sc–Zn": 2.92}, "neighbours": {"Sc1": "12 Zn (4 at 2.96 and 8 at 3.24 Å), 4 Ag at 3.44 Å and 2 Sc at 3.70 Å", "Sc2": "14 Zn at 2.92 to 3.42 Å, 2 Ag at 3.09 Å and 1 Sc at 3.70 Å", "Ag": "8 Zn (2 at 2.59, 2 at 2.65 and 4 at 2.78 Å), 4 Sc (2 at 3.09 and 2 at 3.44 Å) and 1 Ag at 3.12 Å", "Zn1": "4 Zn at 2.54 Å, 4 Ag at 2.65 Å and 4 Sc at 3.42 Å", "Zn2": "4 Zn (2 at 2.48, 1 at 2.54 and 1 at 2.59 Å), 2 Ag at 2.78 Å and 4 Sc (1 at 2.96, 2 at 2.98 and 1 at 3.09 Å)", "Zn3": "4 Zn (1 at 2.39, 2 at 2.48 and 1 at 2.59 Å), 1 Ag at 2.59 Å and 5 Sc (2 at 2.92, 1 at 3.10 and 2 at 3.24 Å)"}, "lowest_mixture_of_other_formulas": [{"formula": "ScZn3", "space_group": "Pnma", "share_of_atoms": 0.857, "formation_energy_eV_per_atom": -0.359, "structure_is_by_analogy": true}, {"formula": "Ag", "share_of_atoms": 0.143}], "energy_above_that_mixture_meV_per_atom": 34}, "notes_on_the_results": {"notes": ["DFT reaches this structure both by itself and after a learned potential has taken the relaxation's first steps. No distortion of lower symmetry was looked for, except any that an order of spins or orbitals brings, so the crystal may be unstable against one.", "The crystal's relaxation moved far from the starting structure.", "No lower state came from starting with parallel or opposed spins."]}, "run_times": {"relaxation_and_ground_state": ["The learned potential PET-MAD, first guess at the structure, which DFT may not use (14 atoms): 11 s on 4 vCPUs (AMD EPYC).", "r²SCAN single point, 9 runs (14 atoms): from 11 s (135 k-points, light settings) to 24 s (135 k-points, spin-polarised, light settings) on 4 vCPUs (AMD EPYC), summing to 2.6 min.", "r²SCAN single point, 4 runs: from 11 s (14 atoms, 400 k-points) to 40 s (28 atoms, 128 k-points, spin-polarised, light settings) on 16 vCPUs (AMD EPYC), summing to 98 s.", "r²SCAN relaxation, 5 runs (14 atoms): from 11 s (81 k-points, 5 steps) to 21 s (400 k-points, 4 steps) on 16 vCPUs, summing to 80 s.", "r²SCAN single point with band energies (14 atoms, 189 k-points, bands at 166 k-points): 19 s on 16 vCPUs (AMD EPYC).", "Together these used 64 vCPU-minutes."]}}